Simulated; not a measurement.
{"formula": "La3Mn2Sb3O14", "space_group": "R-3m", "property": "lattice thermal conductivity", "of": {"temperature_K": 300}, "method": {"name": "harmonic phonons by finite displacements in r²SCAN+U", "program": "Our DFT code for the forces and phonopy 4.13 for the interpolation, with our own scripts for the force constants and sums", "known_error": "In our tests of r²SCAN, 11 of 136 crystals with a measured structure had an imaginary mode, and in 7 crystals whose lowest mode was at 20i to 73i cm⁻¹, VASP's lay within 9 cm⁻¹ of it."}, "notes": ["The values leave out spin–orbit coupling.", "The remaining notes are on the crystal's structure and ground state.", "In our tests on oxides of divalent Mn or Ni, the gap in r²SCAN with a U was mostly too narrow, by up to 1.8 eV.", "r²SCAN+U can choose the wrong magnetic order, or give one to a crystal that really has none."], "caution": "Some of these results are doubtful; see the notes after them.", "values": {"conductivity_W_per_m_K": null}, "structure": {"cell": {"a": 7.566, "c": 17.813}, "sites": [["La", "9d", 0.5, 0, 0.5], ["Mn", "3a", 0, 0, 0], ["Mn", "3b", 0, 0, 0.5], ["Sb", "9e", 0.5, 0, 0], ["O", "6c", 0, 0, 0.1131], ["O", "18h", 0.1312, 0.8688, 0.6852], ["O", "18h", 0.1472, 0.8528, 0.4415]], "relaxed_in": "r²SCAN+U (U = 1.7 eV on Mn)", "starting_structure": "a calculated one from the Materials Project"}, "ground_state": {"method": "r²SCAN+U", "program": "our DFT code", "energy_above_hull_meV_per_atom": 0, "magnetic_order": "ferrimagnetic", "kind_of_order_is_decided_in_this_method": false}, "notes_on_the_results": {"notes": ["No conductivity was calculated, since the Boltzmann equation needs every phonon to be real.", "There are imaginary modes at 4 of the 4 wavevectors that were calculated. The lowest calculated mode is 78i cm⁻¹ at Γ. It has 78% of its kinetic energy on Mn, and moves the atoms mostly perpendicular to c. Mn moves furthest. So the crystal would distort at 0 K, unless zero-point motion prevents it. Heat can make such a structure stable, which harmonic phonons can't show.", "The remaining notes are on the crystal's structure and ground state.", "The magnetic order is undecided, since the lowest states are too close to rank with confidence."]}, "run_times": {"this_property": ["Our DFT code, r²SCAN+U single point, 71 runs (spin-polarised): from 15 s (22 atoms, 96 k-points) to 1.8 min (44 atoms, 48 k-points) on 16 vCPUs (AMD EPYC), summing to 79 min.", "Our DFT code, PBEsol+U single point, 2 runs (22 atoms, spin-polarised): 12 s (3×3×3 k-mesh) and 23 s (5×5×5 k-mesh) on 4 vCPUs (AMD EPYC).", "Our DFT code, PBEsol+U relaxation (22 atoms, 3×3×3 k-mesh, spin-polarised, 6 steps): 19 s on 4 vCPUs (AMD EPYC).", "Our DFT code, PBEsol+U single point with band energies (22 atoms, 5×5×5 k-mesh, bands at 33 k-points, spin-polarised): 16 s on 16 vCPUs (AMD EPYC).", "Our DFT code, PBEsol+U single point with band energies (22 atoms, 5×5×5 k-mesh, bands at 4 k-points, spin-polarised): 23 s on 4 vCPUs (AMD EPYC).", "Our DFT code, PBEsol+U DFPT permittivity and Born charges with their ground state (22 atoms, 80 k-points, 96-point k-mesh for the field's response in a reduced basis, spin-polarised): 3.8 min on 16 vCPUs (AMD EPYC).", "phonopy, phonon spectrum and thermal properties from given force constants (22 atoms): 11 s on 4 vCPUs (Intel Xeon).", "phonopy, phonon density of states from given force constants (22 atoms): 4 s on 4 vCPUs (Intel Xeon).", "Together these used 22 vCPU-hours."]}}